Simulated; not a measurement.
{"fragment": "Pt(MeCp)", "formula": "PtC6H7", "abbreviations": {"MeCp": "methylcyclopentadienyl, C6H7"}, "face": "PtSi(011)", "about": "Part of a network of reactions for the thermal atomic layer deposition of PtSi on itself. The slab was cut from the crystal at rev-vdW-DF2's lattice (a = 5.657, b = 3.626, c = 5.967 Å), and is 8.2 Å thick, with its lowest 50% of atoms held and Si outermost. In rev-vdW-DF2 it had the lowest surface energy of 37 endings of 9 low-index faces that aren't polar, each in its smallest cell, at chemical potentials midway between those of the film's equilibria with its two neighbouring solids. In rev-vdW-DF2's tests of this slab with Cl, CO and an adatom, a finer k-mesh than the energies' moved an energy of adsorption by up to 0.02 eV (1.4%), and more held layers by 0.11 eV (9.7%), where the percentages are of those energies' mean size.", "method": "Plane-wave PAW DFT. rev-vdW-DF2 made the structures and vibrations, from starts that learned potentials proposed, and r²SCAN+rVV10, optB88-vdW and RPBE are single points on those structures. optB88-vdW is close kin to rev-vdW-DF2, so their agreement shows little, and RPBE has no dispersion, so it binds large fragments too weakly. A star marks what is adsorbed. Each fragment is alone in its cell on a clean face, where a film that grows is crowded and rough. Energies are electronic, with no zero-point energy unless they say so. The slab is Pt48Si48, with its lowest 48 atoms held, in a cell of 1.58 nm² by 25 Å, with a dipole correction. Its k-mesh is 2×2 shifted for structures and 2×2 shifted for energies, which are extrapolated from a Gaussian smearing of 0.2 eV. Each energy had a search for lower electronic states. rev-vdW-DF2's also tested for a magnet, and the other methods have spin only where it found one. Free molecules and solids were relaxed in rev-vdW-DF2 too, in cells and meshes of their own, and each method has one cutoff for them and the slab. Atoms count as bonded within 1.22 times the sum of their covalent radii plus 0.1 Å, and hollows of different stacking aren't told apart. Wavenumbers are with the slab held still, so by the reduced mass the stretch of a bond to one of its atoms is too low, by up to about half where that atom is much the lighter.", "search": "The learned potential PET-MAD relaxed 112 starts, which were made by docking it at random sites. It then tried 96 changes to the lowest. Another learned potential relaxed 144 more starts. DFT relaxed 4 of the proposed structures.", "known_errors": ["Against 9 binding energies of H, O and small molecules on Ru, Rh and Ir, derived from measurements, the mean absolute error was 0.33 eV (29% of the mean size) in rev-vdW-DF2, 0.49 (43%) in r²SCAN+rVV10, 0.33 (29%) in optB88-vdW and 0.29 (25%) in RPBE. In rev-vdW-DF2, all of them were too strong. RPBE's error is mostly that of NH₃ and two alkanes, which it binds too weakly or not at all. In rev-vdW-DF2, 7 differences between them of over 0.2 eV (0.61 on average) were 25% off, and 100% had the right sign. So rev-vdW-DF2 missed our pass mark (0.2 eV and 25%, with differences under 50% off and 85% right in sign). Trends between faces are barely tested. No measured case had a halogen, a precursor or a large ligand, or was on Mo or a compound.", "In all 26 whole reactions that were checked against tabulated enthalpies (of metal halides, carbonyls and RuO₄), all four methods put the way from the gaseous precursor to the film too far uphill, by a mean 1.6 to 1.9 eV a molecule (47% to 57% of the mean size). Their spread doesn't show this error, and how it's shared among the steps is unknown.", "A random 75 early fragments were searched again, about three times as hard and from another seed. In rev-vdW-DF2 that found a state over 0.1 eV lower (3% of a mean formation energy) in 6 of them, by at most 0.8 eV. The larger ones among them had had about 50 to 65 starts on PET-MAD, where later ones have 112."], "formation_energy_eV": {"reaction": "Pt(solid) + 6 CH4(g) → Pt(MeCp)* + 8.5 H2(g)", "rev-vdW-DF2": 5.25, "r²SCAN+rVV10": 5.8, "optB88-vdW": 5.26, "RPBE": 6.87, "range": "1.62 eV, 28% of their mean size (0.55 eV without RPBE)", "signs": "agree"}, "in_rev-vdW-DF2": {"bonded": "Pt to 4 Pt and 2 Si; C to 1 Si", "bonds_to_the_slab_Å": {"Pt1–Si(s)": [2.33, 2.54], "Pt1–Pt(s)": [2.76, 2.97, 2.98, 2.98], "C9–Si(s)": [1.98]}, "own_bonds_Å": {"C2–C6": 1.49, "C6–C7": 1.37, "C7–C9": 1.49, "Pt1–C11": 2.3, "C9–C11": 1.52, "Pt1–C13": 2.21, "C6–C13": 1.47, "C11–C13": 1.42}, "bader_charge_e": -0.97, "bader_charges_e": {"Pt1": -0.47, "C2": 0.03, "C6": -0.0, "C7": -0.07, "C9": -0.55, "C11": -0.09, "C13": -0.08}, "work_function_eV": {"clean": 5.07, "with_it": 4.52}, "d_band_centre_of_the_bonded_atoms_when_clean_eV": -3.4, "largest_move_of_a_slab_atom_Å": 0.18, "poses_and_their_eV_above_it_on_the_structures_mesh": [["Pt to 4 Pt and 2 Si; C to 1 Si", 0.0], ["Pt to 3 Pt and 2 Si; C to 1 Si (×2)", 0.03], ["Pt to 2 Pt and 2 Si", 0.19]], "structure_Å": "Pt1 0.00 0.00 0.63; C2 -0.83 -3.11 3.12; H3 -0.59 -4.17 3.24; H4 -1.25 -2.73 4.06; H5 -1.63 -3.02 2.36; C6 0.36 -2.31 2.71; C7 1.60 -2.78 2.36; H8 1.90 -3.83 2.37; C9 2.50 -1.67 1.93; H10 3.47 -1.64 2.45; C11 1.66 -0.43 2.17; H12 2.12 0.53 2.39; C13 0.38 -0.85 2.64; H14 -0.27 -0.24 3.27; Si(s) -0.17 -0.02 -1.90; Pt(s) 0.73 -2.22 -1.23; Pt(s) 0.09 2.33 -1.22; Pt(s) 2.21 0.27 -1.00; Pt(s) -2.16 -1.25 -0.98; Si(s) -1.98 1.11 0.12; Si(s) 2.90 -1.87 0.00"}, "run_times": ["a search for a fragment's poses with the learned potential PET-MAD (110 atoms): 807 s on 16 vCPUs (AMD EPYC).", "relaxations with a learned potential, and not DFT (110 atoms): 22 s on one shared H100.", "rev-vdW-DF2 relaxation of a slab, 5 runs (96 to 110 atoms): 43 to 946 s each on 16 vCPUs (AMD EPYC, Intel Xeon).", "rev-vdW-DF2 single point on a slab, with a search for lower electronic states, 4 runs (96 to 110 atoms): 25 to 552 s each on 16 vCPUs (AMD EPYC, Intel Xeon).", "r²SCAN+rVV10 single point on a slab, with a search for lower electronic states, 2 runs (96 to 110 atoms): 137 to 184 s each on 16 vCPUs (AMD EPYC).", "optB88-vdW single point on a slab, with a search for lower electronic states, 2 runs (96 to 110 atoms): 42 to 70 s each on 16 vCPUs (AMD EPYC, Intel Xeon).", "RPBE single point on a slab, with a search for lower electronic states, 2 runs (96 to 110 atoms): 25 to 36 s each on 16 vCPUs (AMD EPYC).", "rev-vdW-DF2 force constants of an adsorbate by finite differences in the DFT code, 3 runs (110 atoms): 547 to 784 s each on 16 vCPUs (AMD EPYC)."]}